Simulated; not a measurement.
{"fragment": "Ni(iPr-dad)", "formula": "NiC8H16N2", "abbreviations": {"iPr-dad": "1,4-diisopropyl-1,4-diazabutadiene, C8H16N2"}, "face": "Ni₂Al₃(10-11)", "about": "Part of a network of reactions for the thermal atomic layer deposition of Ni2Al3 on itself. The slab was cut from the crystal at rev-vdW-DF2's lattice (a = 4.023, c = 4.895 Å), and is 8.5 Å thick, with its lowest 56% of atoms held and Al outermost. In rev-vdW-DF2 it had the lowest surface energy of 27 endings of 9 low-index faces that aren't polar, each in its smallest cell, at chemical potentials midway between those of the film's equilibria with its two neighbouring solids. In rev-vdW-DF2's tests of this slab with Cl, CO and an adatom, a finer k-mesh than the energies' moved an energy of adsorption by up to 0.01 eV (0.9%), a wider cell (where the site was the same) by 0.01 eV (0.9%), and more held layers by 0.04 eV (2.9%), where the percentages are of those energies' mean size.", "method": "Plane-wave PAW DFT. rev-vdW-DF2 made the structures and vibrations, from starts that learned potentials proposed, and r²SCAN+rVV10, optB88-vdW and RPBE are single points on those structures. optB88-vdW is close kin to rev-vdW-DF2, so their agreement shows little, and RPBE has no dispersion, so it binds large fragments too weakly. A star marks what is adsorbed. Each fragment is alone in its cell on a clean face, where a film that grows is crowded and rough. Energies are electronic, with no zero-point energy unless they say so. The slab is Al96Ni48, with its lowest 80 atoms held, in a cell of 1.93 nm² by 27.5 Å, with a dipole correction. Its k-mesh is 2×2 shifted for structures and 3×3 for energies, which are extrapolated from a Gaussian smearing of 0.2 eV. Each energy had a search for lower electronic states. rev-vdW-DF2's also tested for a magnet, and the other methods have spin only where it found one. Free molecules and solids were relaxed in rev-vdW-DF2 too, in cells and meshes of their own, and each method has one cutoff for them and the slab. Atoms count as bonded within 1.22 times the sum of their covalent radii plus 0.1 Å, and hollows of different stacking aren't told apart. Wavenumbers are with the slab held still, so by the reduced mass the stretch of a bond to one of its atoms is too low, by up to about half where that atom is much the lighter.", "search": "The learned potential PET-MAD relaxed 112 starts, which were made by docking it at random sites. It then tried 96 changes to the lowest. Another learned potential relaxed 144 more starts. DFT relaxed 4 of the proposed structures.", "known_errors": ["Against 9 binding energies of H, O and small molecules on Ru, Rh and Ir, derived from measurements, the mean absolute error was 0.33 eV (29% of the mean size) in rev-vdW-DF2, 0.49 (43%) in r²SCAN+rVV10, 0.33 (29%) in optB88-vdW and 0.29 (25%) in RPBE. In rev-vdW-DF2, all of them were too strong. RPBE's error is mostly that of NH₃ and two alkanes, which it binds too weakly or not at all. In rev-vdW-DF2, 7 differences between them of over 0.2 eV (0.61 on average) were 25% off, and 100% had the right sign. So rev-vdW-DF2 missed our pass mark (0.2 eV and 25%, with differences under 50% off and 85% right in sign). Trends between faces are barely tested. No measured case had a halogen, a precursor or a large ligand, or was on Mo or a compound.", "In all 26 whole reactions that were checked against tabulated enthalpies (of metal halides, carbonyls and RuO₄), all four methods put the way from the gaseous precursor to the film too far uphill, by a mean 1.6 to 1.9 eV a molecule (47% to 57% of the mean size). Their spread doesn't show this error, and how it's shared among the steps is unknown.", "A random 75 early fragments were searched again, about three times as hard and from another seed. In rev-vdW-DF2 that found a state over 0.1 eV lower (3% of a mean formation energy) in 6 of them, by at most 0.8 eV. The larger ones among them had had about 50 to 65 starts on PET-MAD, where later ones have 112."], "first_starts_that_became_something_else_on_PET-MAD": {"Ni(CH3CH(CH3)NCHCNCH(CH3)CH3)* + H*": 1, "NiH(CH3CH(CH3)NCHCHNC(CH3)CH3)*": 1}, "formation_energy_eV": {"reaction": "Ni(solid) + 8 CH4(g) + 2 NH3(g) → Ni(iPr-dad)* + 11 H2(g)", "rev-vdW-DF2": 4.58, "r²SCAN+rVV10": 5.59, "optB88-vdW": 4.29, "RPBE": 7.62, "range": "3.33 eV, 60% of their mean size (1.30 eV without RPBE)", "signs": "agree"}, "in_rev-vdW-DF2": {"bonded": "Ni to 4 Al; C to 1 Al; N to 2 Al", "bonds_to_the_slab_Å": {"Ni1–Al(s)": [2.34, 2.37, 2.4, 2.42], "C15–Al(s)": [2.24], "N17–Al(s)": [1.98, 2.12]}, "own_bonds_Å": {"C2–C6": 1.52, "C6–C8": 1.53, "Ni1–N12": 1.95, "C6–N12": 1.49, "N12–C13": 1.31, "C13–C15": 1.44, "C15–N17": 1.48, "N17–C18": 1.5, "C18–C20": 1.53, "C18–C24": 1.53}, "bader_charge_e": -3.06, "bader_charges_e": {"Ni1": -1.5, "C2": 0.01, "C6": 0.32, "C8": 0.02, "N12": -1.15, "C13": 0.55, "C15": -0.16, "N17": -1.43, "C18": 0.31, "C20": 0.01, "C24": 0.02}, "work_function_eV": {"clean": 3.88, "with_it": 3.43}, "largest_move_of_a_slab_atom_Å": 0.45, "wavenumbers_cm-1": "31 48 75 80 86 95 123 163 165 186 205 220 223 245 247 268 281 302 322 340 384 395 449 464 495 557 607 704 766 812 841 890 894 899 914 921 925 929 978 1072 1104 1107 1120 1149 1149 1156 1281 1299 1301 1325 1330 1341 1345 1357 1364 1367 1420 1424 1429 1430 1441 1444 1448 1455 1538 2837 2846 2909 2915 2928 2931 2948 2979 2987 2994 2999 3003 3006 3009 3010 3016", "poses_and_their_eV_above_it_on_the_structures_mesh": [["Ni to 4 Al; C to 1 Al; N to 2 Al", 0.0], ["Ni to 4 Al; N to 1 Al (×2)", 0.12], ["Ni to 4 Al and 1 Ni; N to 1 Al (×2)", 0.28], ["Ni to 4 Al; N to 1 Al (×2)", 0.3]], "structure_Å": "Ni1 0.00 0.00 1.43; C2 0.58 3.25 4.16; H3 -0.24 3.84 4.60; H4 1.19 3.93 3.56; H5 1.19 2.85 4.99; C6 -0.03 2.13 3.32; H7 -0.63 2.60 2.52; C8 -0.98 1.26 4.15; H9 -0.43 0.76 4.97; H10 -1.44 0.48 3.52; H11 -1.78 1.87 4.59; N12 0.93 1.23 2.62; C13 2.22 1.46 2.70; H14 2.55 2.35 3.26; C15 3.29 0.77 2.04; H16 4.25 0.99 2.55; N17 3.20 -0.65 1.66; C18 3.39 -1.61 2.80; H19 3.44 -2.61 2.31; C20 4.70 -1.41 3.55; H21 4.89 -2.26 4.22; H22 5.56 -1.34 2.85; H23 4.68 -0.50 4.17; C24 2.21 -1.64 3.77; H25 2.14 -0.70 4.34; H26 1.25 -1.79 3.24; H27 2.34 -2.47 4.49; Al(s) -1.05 -1.71 0.08; Al(s) 0.91 1.39 -0.21; Al(s) -1.76 0.86 0.05; Al(s) 1.69 -1.19 0.26; Al(s) 3.59 1.93 0.16; Al(s) 4.38 -0.87 0.08"}, "run_times": ["a search for a fragment's poses with the learned potential PET-MAD (171 atoms): 1,779 s on 16 vCPUs (AMD EPYC).", "relaxations with a learned potential, and not DFT (171 atoms): 24 s on one shared H100.", "rev-vdW-DF2 relaxation of a slab, 5 runs (144 to 171 atoms): 128 to 953 s each on 16 vCPUs (AMD EPYC, Intel Xeon).", "rev-vdW-DF2 single point on a slab, with a search for lower electronic states, 2 runs (144 atoms): 99 to 707 s each on 16 vCPUs (AMD EPYC, Intel Xeon).", "r²SCAN+rVV10 single point on a slab, with a search for lower electronic states, 2 runs (144 to 171 atoms): 380 to 776 s each on 16 vCPUs (Intel Xeon).", "optB88-vdW single point on a slab, with a search for lower electronic states, 2 runs (144 to 171 atoms): 102 to 132 s each on 16 vCPUs (AMD EPYC, Intel Xeon).", "RPBE single point on a slab, with a search for lower electronic states, 2 runs (144 to 171 atoms): 76 to 109 s each on 16 vCPUs (AMD EPYC).", "a run of the DFT code that needed more memory (171 atoms): 377 s on 16 vCPUs (Intel Xeon).", "rev-vdW-DF2 single point on a slab, with a search for lower electronic states (171 atoms): 385 s on 32 vCPUs (AMD EPYC).", "rev-vdW-DF2 force constants of an adsorbate by finite differences in the DFT code, 5 runs (171 atoms): 1,376 to 2,514 s each on 16 vCPUs (AMD EPYC, Intel Xeon)."]}